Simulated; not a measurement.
{"formula": "Ba2CuO3", "space_group": "Immm", "property": "dielectric response", "method": {"name": "PBEsol+U (U = 7 eV on Cu) perturbation theory, at 0 K, in its magnetic order and averaged over that order's domains", "program": "dft", "known_error": "In our tests of PBEsol on magnetic insulators, nearly all with a U, the electronic permittivity was typically 17% above the measured one (17 crystals, whose mean errors ran from 5 to 40%), and the static one typically 15% off, mostly too high, and at worst by about 43% (19, many measured at room temperature)."}, "notes": ["The indices and the reflectance, at normal incidence, hold well below the gap and above the vibrations, and the polarisability is by Clausius and Mossotti's relation. A single permittivity is a mean over directions, and the single index and the reflectance follow from the mean electronic permittivity. The principal indices are listed lowest first, and the birefringence is their spread.", "Tensors have x along a and y in the plane of a and b, and a Born tensor is that of the atom at its site's listed position, with a row for each direction of the field. An element's sites are numbered in the structure's order.", "The listed frequencies are harmonic, at Γ and transverse, with each degenerate set given once. Stability away from Γ wasn't calculated.", "The remaining notes are on the crystal's structure and ground state.", "r²SCAN can choose the wrong magnetic order, or give one to a crystal that really has none."], "caution": "Some of these results are doubtful; see the notes after them.", "values": {"static_permittivity": 19.8, "electronic_permittivity": 8.49, "ionic_permittivity": 11.3, "refractive_index": 2.91, "principal_refractive_indices": [2.089, 2.448, 3.889], "birefringence": 1.8, "reflectance_below_the_gap": 0.239, "electronic_polarisability_Å3_per_formula_unit": 17.0, "static_permittivity_tensor": [[17.3, 0, 0], [0, 27.6, 0], [0, 0, 14.6]], "electronic_permittivity_tensor": [[4.37, 0, 0], [0, 15.1, 0], [0, 0, 5.99]], "born_charges_e": [{"site": "Ba", "mean": 2.75, "tensor": [[3.01, 0, 0], [0, 2.46, 0], [0, 0, 2.78]]}, {"site": "Cu", "mean": 1.54, "tensor": [[0.03, 0, 0], [0, 2.93, 0], [0, 0, 1.65]]}, {"site": "O1", "mean": -2.34, "tensor": [[-1.99, 0, 0], [0, -3.5, 0], [0, 0, -1.54]]}, {"site": "O2", "mean": -2.35, "tensor": [[-2.03, 0, 0], [0, -2.18, 0], [0, 0, -2.83]]}], "infrared_active_frequencies_cm-1": [130, 139, 163, 201, 284, 294, 355, 393, 433], "permittivity_that_each_adds": [2.99, 1.66, 1.91, 0.37, 2.17, 0.94, 0.23, 0.34, 0.72], "other_optical_frequencies_cm-1": [89, 89, 151, 155, 263, 420], "highest_polar_longitudinal_frequency_cm-1": 521}, "structure": {"cell": {"a": 3.802, "b": 4.105, "c": 13.09}, "sites": [["Ba", "4i", 0, 0, 0.3544], ["Cu", "2a", 0, 0, 0], ["O", "2d", 0.5, 0, 0.5], ["O", "4i", 0, 0, 0.1469]], "relaxed_in": "r²SCAN", "starting_structure": "a calculated one from the Materials Project"}, "ground_state": {"method": "r²SCAN", "program": "dft", "energy_above_hull_meV_per_atom": 0, "magnetic_order": "antiferromagnetic"}, "notes_on_the_results": {"notes": ["Perturbation theory here doesn't take r²SCAN with spin, so the crystal was relaxed again in PBEsol+U, with a U of 7 eV on Cu. These results are for that crystal, and the structure that is given is the one from which it began. The new cell is 2.3% smaller, and its gap on the k-mesh is 1.04 eV.", "Of the 11.3 that the ions add to the mean permittivity, 2.99 comes from the vibration at 130 cm⁻¹ (kinetic energy 48% Cu, 26% O and 26% Ba), 2.17 from that at 284 cm⁻¹ (71% O and 29% Cu) and 1.91 from that at 163 cm⁻¹ (48% Cu, 29% Ba and 24% O). The polar vibrations' mean frequency, weighted by what each adds and taken over inverse squares, is 171 cm⁻¹.", "The lowest optical vibration's kinetic energy is 99% Ba, and the highest one's 75% O and 25% Cu.", "With so narrow a gap the electronic permittivity can be far off.", "Whether it has a gap depends on its magnetic state, since it is a metal in at least one other that was tried.", "The structure's symmetry forbids piezoelectricity.", "The remaining notes are on the crystal's structure and ground state.", "Without a U, the gap in r²SCAN of a compound with moments on an open d shell can be several times too narrow."]}, "run_times": {"this_property": ["PBEsol+U single point, 5 runs (12 atoms, spin-polarised): from 13 s (48 k-points) to 33 s (200 k-points) on 4 vCPUs, summing to 2.0 min.", "PBEsol+U search for the lowest filling of the orbitals, 2 runs (12 atoms, 20 k-points, spin-polarised, light settings): 3 to 4 s each on 4 vCPUs (AMD EPYC).", "PBEsol+U relaxation (12 atoms, 48 k-points, spin-polarised, 7 steps): 57 s on 16 vCPUs (AMD EPYC).", "PBEsol+U single point with band energies, 2 runs (12 atoms, 200 k-points, spin-polarised): 34 s (bands at 20 k-points) and 44 s (bands at 96 k-points) on 16 vCPUs (Intel Xeon).", "PBEsol+U DFPT Γ-point phonons, permittivity and Born charges with their ground state (12 atoms, 120 k-points, 480-point k-mesh for the field's response in a reduced basis, spin-polarised): 10 min on 16 vCPUs (AMD EPYC).", "Together these used 3.5 vCPU-hours."]}}